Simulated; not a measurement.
{"material": "amorphous Ge₀.₇Hf₀.₃O₂ on GaN", "family": "amorphous insulators on GaN and silicon carbide", "design": {"channel": "GaN", "host": "Ge", "guest": "Hf", "share": 0.3, "nitrogen": 0}, "what": "one periodic stack of amorphous Ge₀.₇Hf₀.₃O₂ and GaN(0001), with two interfaces", "formula": "Ga120Hf12Ge28H18N120O89", "method": "Quenched from the melt with the learned potential PET-MAD, and partly relaxed in r²SCAN with the channel's inner planes held. The barriers use this stack's line-up, HSE06 edges for the channel, and dielectric-dependent PBE0 edges for the vibrating glass. The channel is two mirrored halves, whose backs are capped with hydrogen and face each other across a gap.", "check_against_measurements": {"summary": "Barriers for holes were compared with 18 photoemission values from three groups, mostly of simple oxides on GaN. A change of insulator within one group's values was 0.63 eV off, against 1.03 eV for predicting no change, but among the metal oxides alone it was hardly better than predicting no change. Barriers for electrons failed the same check (1.6 eV off, no better than no change), and oxynitrides, the interface's own dipole and the other properties are unchecked.", "properties": {"barrier for holes": {"bar": "missed, with an error in a change of 0.63 eV, where 0.5 was allowed and predicting no change gives 1.03", "least_change_taken_as_resolved": "0.65 eV"}}, "failed": {"barrier for electrons": "an error in a change of 1.63 eV, against a bar of 0.50 and 1.60 for predicting no change"}}, "known_limit": "Against 12 measured cases on GaN and SiC, ten of this method's conduction edges were within about 0.8 eV, as often high as low. MgO's was about 3 eV too low, and that of an oxide of Al and Ti 1.5 eV too high. So a change in the barrier for electrons between insulators was no better than predicting none.", "caveats": ["By our own rule, a cell is partly crystallised if its cations' strongest Bragg peak is over half a perfect crystal's. Glassy ones have 0.15 to 0.4 of it, and some lie between.", "The hybrid's gaps of these glasses can miss those of real films by about 2 eV either way. Silica's is 9.9 eV against a measured 8.9 (Afanas'ev and Stesmans, 2000), and MgO's barriers on GaN are 2.3 eV for holes and 0.1 for electrons, against a measured 1.2 and 2.8 (Supardan and colleagues, 2019)."], "quench_ps": 14.1, "partly_crystallised": false, "strongest_bragg_peak_of_the_cations": 0.169, "barriers_ev": {"electrons": 1.304, "holes": 2.127}, "r2scan_gap_at_one_k_point_ev": 0.792, "largest_force_left_ev_angstrom": 0.025, "structure_from_learned_potential": {"lattice_angstrom": [[9.567, 5.524, 0.0], [-9.567, 5.524, 0.0], [0.0, 0.0, 48.48]], "sites_fractional": [["Ga", 0.0038, 0.5001, 0.5788], ["Ga", 0.1651, 0.8352, 0.5787], ["Ga", 0.9999, 0.9996, 0.5794], ["Ga", 0.1667, 0.3312, 0.5801], ["Ga", 0.3342, 0.6692, 0.5769], ["Ga", 0.3391, 0.1689, 0.5779], ["Ga", 0.4998, 0.5016, 0.5801], ["Ga", 0.6664, 0.835, 0.5804], ["Ga", 0.4964, 0.0026, 0.5795], ["Ga", 0.6704, 0.3367, 0.5787], ["Ga", 0.8339, 0.6655, 0.5804], ["Ga", 0.8321, 0.1674, 0.5803], ["N", 0.1678, 0.6686, 0.5649], ["N", 0.3314, 0.9982, 0.5648], ["N", 0.1689, 0.1658, 0.566], ["N", 0.3324, 0.5007, 0.566], ["N", 0.5013, 0.8367, 0.5656], ["N", 0.5055, 0.3401, 0.5651], ["N", 0.6673, 0.6686, 0.5669], ["N", 0.8322, 0.0009, 0.5664], ["N", 0.6651, 0.1671, 0.5662], ["N", 0.8374, 0.5017, 0.5657], ["N", 0.9973, 0.8316, 0.5657], ["N", 0.0008, 0.3315, 0.5662], ["Ga", 0.1666, 0.6671, 0.5251], ["Ga", 0.3332, 0.9993, 0.5251], ["Ga", 0.1669, 0.1664, 0.5257], ["Ga", 0.3332, 0.4995, 0.5256], ["Ga", 0.5008, 0.8343, 0.5255], ["Ga", 0.5012, 0.3347, 0.5253], ["Ga", 0.6668, 0.667, 0.5263], ["Ga", 0.833, 0.0001, 0.526], ["Ga", 0.6665, 0.1666, 0.5258], ["Ga", 0.834, 0.5006, 0.5256], ["Ga", 0.9994, 0.8328, 0.5257], ["Ga", 0.0002, 0.3329, 0.5259], ["N", 0.0, 0.5, 0.512], ["N", 0.1667, 0.8333, 0.512], ["N", 0.0, 0.0, 0.512], ["N", 0.1667, 0.3333, 0.512], ["N", 0.3333, 0.6667, 0.512], ["N", 0.3333, 0.1667, 0.512], ["N", 0.5, 0.5, 0.512], ["N", 0.6667, 0.8333, 0.512], ["N", 0.5, 0.0, 0.512], ["N", 0.6667, 0.3333, 0.512], ["N", 0.8333, 0.6667, 0.512], ["N", 0.8333, 0.1667, 0.512], ["Ga", 0.0, 0.5, 0.4716], ["Ga", 0.1667, 0.8333, 0.4716], ["Ga", 0.0, 0.0, 0.4716], ["Ga", 0.1667, 0.3333, 0.4716], ["Ga", 0.3333, 0.6667, 0.4716], ["Ga", 0.3333, 0.1667, 0.4716], ["Ga", 0.5, 0.5, 0.4716], ["Ga", 0.6667, 0.8333, 0.4716], ["Ga", 0.5, 0.0, 0.4716], ["Ga", 0.6667, 0.3333, 0.4716], ["Ga", 0.8333, 0.6667, 0.4716], ["Ga", 0.8333, 0.1667, 0.4716], ["N", 0.1667, 0.6667, 0.4584], ["N", 0.3333, 1.0, 0.4584], ["N", 0.1667, 0.1667, 0.4584], ["N", 0.3333, 0.5, 0.4584], ["N", 0.5, 0.8333, 0.4584], ["N", 0.5, 0.3333, 0.4584], ["N", 0.6667, 0.6667, 0.4584], ["N", 0.8333, 1.0, 0.4584], ["N", 0.6667, 0.1667, 0.4584], ["N", 0.8333, 0.5, 0.4584], ["N", 0.0, 0.8333, 0.4584], ["N", 1.0, 0.3333, 0.4584], ["Ga", 0.1667, 0.6667, 0.418], ["Ga", 0.3333, 1.0, 0.418], ["Ga", 0.1667, 0.1667, 0.418], ["Ga", 0.3333, 0.5, 0.418], ["Ga", 0.5, 0.8333, 0.418], ["Ga", 0.5, 0.3333, 0.418], ["Ga", 0.6667, 0.6667, 0.418], ["Ga", 0.8333, 1.0, 0.418], ["Ga", 0.6667, 0.1667, 0.418], ["Ga", 0.8333, 0.5, 0.418], ["Ga", 0.0, 0.8333, 0.418], ["Ga", 1.0, 0.3333, 0.418], ["N", 0.0, 0.5, 0.4048], ["N", 0.1667, 0.8333, 0.4048], ["N", 0.0, 0.0, 0.4048], ["N", 0.1667, 0.3333, 0.4048], ["N", 0.3333, 0.6667, 0.4048], ["N", 0.3333, 0.1667, 0.4048], ["N", 0.5, 0.5, 0.4048], ["N", 0.6667, 0.8333, 0.4048], ["N", 0.5, 0.0, 0.4048], ["N", 0.6667, 0.3333, 0.4048], ["N", 0.8333, 0.6667, 0.4048], ["N", 0.8333, 0.1667, 0.4048], ["Ga", 0.0, 0.5, 0.3645], ["Ga", 0.1667, 0.8333, 0.3645], ["Ga", 0.0, 0.0, 0.3645], ["Ga", 0.1667, 0.3333, 0.3645], ["Ga", 0.3333, 0.6667, 0.3645], ["Ga", 0.3333, 0.1667, 0.3645], ["Ga", 0.5, 0.5, 0.3645], ["Ga", 0.6667, 0.8333, 0.3645], ["Ga", 0.5, 0.0, 0.3645], ["Ga", 0.6667, 0.3333, 0.3645], ["Ga", 0.8333, 0.6667, 0.3645], ["Ga", 0.8333, 0.1667, 0.3645], ["N", 0.1667, 0.6667, 0.3513], ["N", 0.3333, 1.0, 0.3513], ["N", 0.1667, 0.1667, 0.3513], ["N", 0.3333, 0.5, 0.3513], ["N", 0.5, 0.8333, 0.3513], ["N", 0.5, 0.3333, 0.3513], ["N", 0.6667, 0.6667, 0.3513], ["N", 0.8333, 1.0, 0.3513], ["N", 0.6667, 0.1667, 0.3513], ["N", 0.8333, 0.5, 0.3513], ["N", 0.0, 0.8333, 0.3513], ["N", 1.0, 0.3333, 0.3513], ["H", 0.3333, 1.0, 0.3302], ["H", 0.1667, 0.1667, 0.3302], ["H", 0.3333, 0.5, 0.3302], ["H", 0.5, 0.8333, 0.3302], ["H", 0.6667, 0.6667, 0.3302], ["H", 0.6667, 0.1667, 0.3302], ["H", 0.8333, 0.5, 0.3302], ["H", 0.0, 0.8333, 0.3302], ["H", 1.0, 0.3333, 0.3302], ["Ga", 0.9986, 0.4985, 0.0017], ["Ga", 0.1661, 0.8364, 0.9984], ["Ga", 0.0059, 0.0037, 0.999], ["Ga", 0.1644, 0.336, 0.0033], ["Ga", 0.3347, 0.6666, 0.9998], ["Ga", 0.3336, 0.1714, 0.0003], ["Ga", 0.502, 0.4995, 0.0006], ["Ga", 0.6673, 0.8342, 0.0006], ["Ga", 0.4981, 0.0008, 0.0009], ["Ga", 0.6707, 0.3365, 0.0035], ["Ga", 0.8353, 0.666, 0.001], ["Ga", 0.8293, 0.1615, 0.9994], ["N", 0.1698, 0.6698, 0.0121], ["N", 0.3314, 0.0036, 0.013], ["N", 0.1679, 0.1693, 0.0141], ["N", 0.3357, 0.5014, 0.0138], ["N", 0.501, 0.8324, 0.0132], ["N", 0.5002, 0.3346, 0.0139], ["N", 0.667, 0.6682, 0.0129], ["N", 0.8351, 0.9975, 0.0125], ["N", 0.6656, 0.1653, 0.0137], ["N", 0.8366, 0.5025, 0.0156], ["N", 0.0007, 0.8363, 0.0131], ["N", 0.9936, 0.3287, 0.014], ["Ga", 0.1675, 0.6679, 0.053], ["Ga", 0.3326, 0.0004, 0.0533], ["Ga", 0.1667, 0.1662, 0.0539], ["Ga", 0.3343, 0.5007, 0.0539], ["Ga", 0.5002, 0.8329, 0.0536], ["Ga", 0.4994, 0.3333, 0.054], ["Ga", 0.6671, 0.667, 0.0535], ["Ga", 0.8342, 0.9997, 0.0532], ["Ga", 0.6667, 0.166, 0.0538], ["Ga", 0.8342, 0.5008, 0.0547], ["Ga", 0.0005, 0.8342, 0.0531], ["Ga", 0.9983, 0.3323, 0.054], ["N", 0.0, 0.5, 0.0668], ["N", 0.1667, 0.8333, 0.0668], ["N", 0.0, 0.0, 0.0668], ["N", 0.1667, 0.3333, 0.0668], ["N", 0.3333, 0.6667, 0.0668], ["N", 0.3333, 0.1667, 0.0668], ["N", 0.5, 0.5, 0.0668], ["N", 0.6667, 0.8333, 0.0668], ["N", 0.5, 0.0, 0.0668], ["N", 0.6667, 0.3333, 0.0668], ["N", 0.8333, 0.6667, 0.0668], ["N", 0.8333, 0.1667, 0.0668], ["Ga", 0.0, 0.5, 0.1071], ["Ga", 0.1667, 0.8333, 0.1071], ["Ga", 0.0, 0.0, 0.1071], ["Ga", 0.1667, 0.3333, 0.1071], ["Ga", 0.3333, 0.6667, 0.1071], ["Ga", 0.3333, 0.1667, 0.1071], ["Ga", 0.5, 0.5, 0.1071], ["Ga", 0.6667, 0.8333, 0.1071], ["Ga", 0.5, 0.0, 0.1071], ["Ga", 0.6667, 0.3333, 0.1071], ["Ga", 0.8333, 0.6667, 0.1071], ["Ga", 0.8333, 0.1667, 0.1071], ["N", 0.1667, 0.6667, 0.1203], ["N", 0.3333, 1.0, 0.1203], ["N", 0.1667, 0.1667, 0.1203], ["N", 0.3333, 0.5, 0.1203], ["N", 0.5, 0.8333, 0.1203], ["N", 0.5, 0.3333, 0.1203], ["N", 0.6667, 0.6667, 0.1203], ["N", 0.8333, 1.0, 0.1203], ["N", 0.6667, 0.1667, 0.1203], ["N", 0.8333, 0.5, 0.1203], ["N", 0.0, 0.8333, 0.1203], ["N", 1.0, 0.3333, 0.1203], ["Ga", 0.1667, 0.6667, 0.1607], ["Ga", 0.3333, 1.0, 0.1607], ["Ga", 0.1667, 0.1667, 0.1607], ["Ga", 0.3333, 0.5, 0.1607], ["Ga", 0.5, 0.8333, 0.1607], ["Ga", 0.5, 0.3333, 0.1607], ["Ga", 0.6667, 0.6667, 0.1607], ["Ga", 0.8333, 1.0, 0.1607], ["Ga", 0.6667, 0.1667, 0.1607], ["Ga", 0.8333, 0.5, 0.1607], ["Ga", 0.0, 0.8333, 0.1607], ["Ga", 1.0, 0.3333, 0.1607], ["N", 0.0, 0.5, 0.1739], ["N", 0.1667, 0.8333, 0.1739], ["N", 0.0, 0.0, 0.1739], ["N", 0.1667, 0.3333, 0.1739], ["N", 0.3333, 0.6667, 0.1739], ["N", 0.3333, 0.1667, 0.1739], ["N", 0.5, 0.5, 0.1739], ["N", 0.6667, 0.8333, 0.1739], ["N", 0.5, 0.0, 0.1739], ["N", 0.6667, 0.3333, 0.1739], ["N", 0.8333, 0.6667, 0.1739], ["N", 0.8333, 0.1667, 0.1739], ["Ga", 0.0, 0.5, 0.2143], ["Ga", 0.1667, 0.8333, 0.2143], ["Ga", 0.0, 0.0, 0.2143], ["Ga", 0.1667, 0.3333, 0.2143], ["Ga", 0.3333, 0.6667, 0.2143], ["Ga", 0.3333, 0.1667, 0.2143], ["Ga", 0.5, 0.5, 0.2143], ["Ga", 0.6667, 0.8333, 0.2143], ["Ga", 0.5, 0.0, 0.2143], ["Ga", 0.6667, 0.3333, 0.2143], ["Ga", 0.8333, 0.6667, 0.2143], ["Ga", 0.8333, 0.1667, 0.2143], ["N", 0.1667, 0.6667, 0.2275], ["N", 0.3333, 1.0, 0.2275], ["N", 0.1667, 0.1667, 0.2275], ["N", 0.3333, 0.5, 0.2275], ["N", 0.5, 0.8333, 0.2275], ["N", 0.5, 0.3333, 0.2275], ["N", 0.6667, 0.6667, 0.2275], ["N", 0.8333, 1.0, 0.2275], ["N", 0.6667, 0.1667, 0.2275], ["N", 0.8333, 0.5, 0.2275], ["N", 0.0, 0.8333, 0.2275], ["N", 1.0, 0.3333, 0.2275], ["H", 0.3333, 1.0, 0.2485], ["H", 0.1667, 0.1667, 0.2485], ["H", 0.3333, 0.5, 0.2485], ["H", 0.5, 0.8333, 0.2485], ["H", 0.6667, 0.6667, 0.2485], ["H", 0.6667, 0.1667, 0.2485], ["H", 0.8333, 0.5, 0.2485], ["H", 0.0, 0.8333, 0.2485], ["H", 1.0, 0.3333, 0.2485], ["O", 0.0597, 0.2198, 0.8281], ["O", 0.1041, 0.5252, 0.7066], ["O", 0.7674, 0.4241, 0.9194], ["O", 0.9187, 0.5653, 0.6631], ["O", 0.8433, 0.0457, 0.6659], ["Ge", 0.7786, 0.1563, 0.7424], ["O", 0.7638, 0.5092, 0.867], ["O", 0.1619, 0.8236, 0.6167], ["O", 0.8193, 0.0389, 0.8409], ["Ge", 0.7448, 0.4927, 0.7306], ["O", 0.4437, 0.0296, 0.7326], ["O", 0.6015, 0.3842, 0.799], ["O", 0.9375, 0.3188, 0.6706], ["Ge", 0.9686, 0.0285, 0.8308], ["O", 0.6814, 0.8195, 0.7214], ["O", 0.6429, 0.1378, 0.6628], ["Ge", 0.173, 0.1972, 0.9486], ["O", 0.4654, 0.1379, 0.9238], ["O", 0.9865, 0.9791, 0.7985], ["O", 0.6228, 0.7914, 0.8826], ["O", 0.5316, 0.4258, 0.9041], ["O", 0.3793, 0.7895, 0.7178], ["O", 0.6827, 0.3648, 0.9665], ["Ge", 0.4707, 0.6399, 0.8775], ["O", 0.837, 0.648, 0.9641], ["Ge", 0.2781, 0.1522, 0.682], ["O", 0.5627, 0.4221, 0.7362], ["Ge", 0.5, 0.6505, 0.9467], ["O", 0.5243, 0.8356, 0.7678], ["O", 0.6339, 0.4105, 0.6617], ["O", 0.7412, 0.7622, 0.7765], ["O", 0.7979, 0.7682, 0.6696], ["O", 0.031, 0.4555, 0.8531], ["Ge", 0.2129, 0.3216, 0.8059], ["O", 0.3421, 0.6305, 0.9615], ["O", 0.3269, 0.5031, 0.7247], ["O", 0.3353, 0.6972, 0.6169], ["O", 0.4013, 0.093, 0.6782], ["O", 0.2092, 0.7062, 0.8225], ["Ge", 0.4677, 0.2524, 0.8184], ["O", 0.8371, 0.1821, 0.6174], ["O", 0.7977, 0.0367, 0.764], ["O", 0.4603, 0.9477, 0.9655], ["O", 0.6459, 0.8177, 0.9571], ["O", 0.9894, 0.4874, 0.9641], ["Hf", 0.6873, 0.9959, 0.8749], ["O", 0.412, 0.592, 0.9145], ["Ge", 0.2026, 0.568, 0.8407], ["Ge", 0.41, 0.8806, 0.7503], ["Ge", 0.7748, 0.5071, 0.6394], ["O", 0.4774, 0.8288, 0.6676], ["O", 0.0508, 0.4566, 0.9084], ["Ge", 0.4368, 0.4341, 0.715], ["O", 0.1074, 0.0275, 0.6786], ["O", 0.3375, 0.2221, 0.9621], ["Hf", 0.9392, 0.9495, 0.654], ["O", 0.9513, 0.7107, 0.8086], ["Ge", 0.1078, 0.8863, 0.8694], ["O", 0.2594, 0.9619, 0.8498], ["Ge", 0.5863, 0.4393, 0.8697], ["Ge", 0.9148, 0.8079, 0.7841], ["Ge", 0.1326, 0.8199, 0.9278], ["Ge", 0.8137, 0.173, 0.6521], ["Hf", 0.1332, 0.426, 0.7431], ["O", 0.9995, 0.9521, 0.8589], ["O", 0.4021, 0.1729, 0.6122], ["Ge", 0.6874, 0.8601, 0.7562], ["O", 0.5017, 0.5291, 0.8572], ["Hf", 0.3743, 0.9186, 0.826], ["O", 0.6855, 0.067, 0.7138], ["Ge", 0.1625, 0.6781, 0.6291], ["Hf", 0.5082, 0.9974, 0.6947], ["Hf", 0.1935, 0.4622, 0.9299], ["Hf", 0.5442, 0.3289, 0.9359], ["Ge", 0.9443, 0.4606, 0.6869], ["O", 0.8053, 0.4005, 0.7114], ["O", 0.3047, 0.239, 0.8145], ["O", 0.7026, 0.3495, 0.6173], ["O", 0.1957, 0.6883, 0.6641], ["O", 0.0334, 0.8099, 0.7599], ["O", 0.4838, 0.4951, 0.618], ["O", 0.1994, 0.29, 0.918], ["O", 0.498, 0.9921, 0.6183], ["O", 0.5158, 0.9364, 0.852], ["O", 0.8305, 0.0223, 0.908], ["O", 0.5019, 0.2761, 0.8539], ["Ge", 0.7284, 0.355, 0.7836], ["O", 0.0316, 0.0469, 0.9615], ["O", 0.8218, 0.6489, 0.6184], ["O", 0.813, 0.6629, 0.7198], ["O", 0.7779, 0.2132, 0.8705], ["O", 0.1572, 0.8706, 0.962], ["O", 0.3058, 0.4929, 0.6634], ["O", 0.1249, 0.9383, 0.9049], ["O", 0.3016, 0.8531, 0.7797], ["O", 0.2716, 0.4841, 0.8215], ["O", 0.1783, 0.3173, 0.6176], ["O", 0.3107, 0.2563, 0.7115], ["Hf", 0.5249, 0.2203, 0.643], ["O", 0.3124, 0.6325, 0.8697], ["Ge", 0.44, 0.9742, 0.9313], ["O", 0.8253, 0.3329, 0.8094], ["Ge", 0.7101, 0.7092, 0.6997], ["O", 0.8217, 0.5085, 0.764], ["O", 0.1082, 0.5453, 0.7689], ["O", 0.4678, 0.1027, 0.8089], ["O", 0.0365, 0.5185, 0.6163], ["O", 0.5186, 0.5143, 0.9611], ["Ge", 0.4989, 0.8433, 0.6307], ["Ge", 0.8638, 0.5204, 0.9484], ["Ge", 0.7337, 0.9947, 0.9368], ["O", 0.9891, 0.6515, 0.9226], ["O", 0.5395, 0.5732, 0.6926], ["O", 0.6814, 0.2158, 0.7613], ["O", 0.9863, 0.9807, 0.6162], ["O", 0.7805, 0.1118, 0.9633], ["O", 0.9488, 0.276, 0.7355], ["O", 0.0498, 0.7087, 0.8712], ["Ge", 0.3302, 0.4018, 0.6364], ["O", 0.5864, 0.9741, 0.9164], ["O", 0.1535, 0.337, 0.9653], ["Hf", 0.891, 0.2622, 0.8381], ["O", 0.2919, 0.8258, 0.9188], ["Hf", 0.9288, 0.5209, 0.8864], ["Hf", 0.3057, 0.6339, 0.6873], ["Hf", 0.0951, 0.7018, 0.7835], ["O", 0.3579, 0.2773, 0.6558], ["O", 0.6385, 0.8303, 0.6185], ["O", 0.178, 0.3239, 0.7722]]}, "structure_after_r2scan": {"lattice_angstrom": [[9.567, 5.524, 0.0], [-9.567, 5.524, 0.0], [0.0, 0.0, 48.48]], "sites_fractional": [["Ga", 0.0032, 0.4998, 0.5783], ["Ga", 0.165, 0.8347, 0.5782], ["Ga", 0.9989, 0.999, 0.5789], ["Ga", 0.1661, 0.3308, 0.5793], ["Ga", 0.3336, 0.6688, 0.5764], ["Ga", 0.3385, 0.1681, 0.5774], ["Ga", 0.4985, 0.5004, 0.5795], ["Ga", 0.6658, 0.8343, 0.5798], ["Ga", 0.4966, 0.002, 0.579], ["Ga", 0.6694, 0.3365, 0.5786], ["Ga", 0.8332, 0.6654, 0.58], ["Ga", 0.8313, 0.1671, 0.5797], ["N", 0.1675, 0.6682, 0.5645], ["N", 0.3315, 0.9978, 0.5646], ["N", 0.1682, 0.165, 0.5658], ["N", 0.332, 0.5006, 0.5656], ["N", 0.501, 0.836, 0.5653], ["N", 0.5048, 0.3395, 0.5648], ["N", 0.6666, 0.6678, 0.5667], ["N", 0.8315, 0.0007, 0.5662], ["N", 0.6646, 0.1674, 0.566], ["N", 0.8368, 0.5015, 0.5657], ["N", 0.9969, 0.8313, 0.5656], ["N", 0.0001, 0.3312, 0.5659], ["Ga", 0.1666, 0.6671, 0.5249], ["Ga", 0.3332, 0.9993, 0.525], ["Ga", 0.1668, 0.1662, 0.5256], ["Ga", 0.3332, 0.4996, 0.5254], ["Ga", 0.5008, 0.8343, 0.5253], ["Ga", 0.5012, 0.3347, 0.5252], ["Ga", 0.6668, 0.6669, 0.5261], ["Ga", 0.8328, 0.0001, 0.5259], ["Ga", 0.6664, 0.1668, 0.5257], ["Ga", 0.8339, 0.5006, 0.5255], ["Ga", 0.9993, 0.8328, 0.5256], ["Ga", 0.0, 0.3329, 0.5257], ["N", 0.0, 0.5, 0.512], ["N", 0.1667, 0.8333, 0.512], ["N", 0.0, 0.0, 0.512], ["N", 0.1667, 0.3333, 0.512], ["N", 0.3333, 0.6667, 0.512], ["N", 0.3333, 0.1667, 0.512], ["N", 0.5, 0.5, 0.512], ["N", 0.6667, 0.8333, 0.512], ["N", 0.5, 0.0, 0.512], ["N", 0.6667, 0.3333, 0.512], ["N", 0.8333, 0.6667, 0.512], ["N", 0.8333, 0.1667, 0.512], ["Ga", 0.0, 0.5, 0.4716], ["Ga", 0.1667, 0.8333, 0.4716], ["Ga", 0.0, 0.0, 0.4716], ["Ga", 0.1667, 0.3333, 0.4716], ["Ga", 0.3333, 0.6667, 0.4716], ["Ga", 0.3333, 0.1667, 0.4716], ["Ga", 0.5, 0.5, 0.4716], ["Ga", 0.6667, 0.8333, 0.4716], ["Ga", 0.5, 0.0, 0.4716], ["Ga", 0.6667, 0.3333, 0.4716], ["Ga", 0.8333, 0.6667, 0.4716], ["Ga", 0.8333, 0.1667, 0.4716], ["N", 0.1667, 0.6667, 0.4584], ["N", 0.3333, 1.0, 0.4584], ["N", 0.1667, 0.1667, 0.4584], ["N", 0.3333, 0.5, 0.4584], ["N", 0.5, 0.8333, 0.4584], ["N", 0.5, 0.3333, 0.4584], ["N", 0.6667, 0.6667, 0.4584], ["N", 0.8333, 1.0, 0.4584], ["N", 0.6667, 0.1667, 0.4584], ["N", 0.8333, 0.5, 0.4584], ["N", 0.0, 0.8333, 0.4584], ["N", 1.0, 0.3333, 0.4584], ["Ga", 0.1667, 0.6667, 0.418], ["Ga", 0.3333, 1.0, 0.418], ["Ga", 0.1667, 0.1667, 0.418], ["Ga", 0.3333, 0.5, 0.418], ["Ga", 0.5, 0.8333, 0.418], ["Ga", 0.5, 0.3333, 0.418], ["Ga", 0.6667, 0.6667, 0.418], ["Ga", 0.8333, 1.0, 0.418], ["Ga", 0.6667, 0.1667, 0.418], ["Ga", 0.8333, 0.5, 0.418], ["Ga", 0.0, 0.8333, 0.418], ["Ga", 1.0, 0.3333, 0.418], ["N", 0.0, 0.5, 0.4048], ["N", 0.1667, 0.8333, 0.4048], ["N", 0.0, 0.0, 0.4048], ["N", 0.1667, 0.3333, 0.4048], ["N", 0.3333, 0.6667, 0.4048], ["N", 0.3333, 0.1667, 0.4048], ["N", 0.5, 0.5, 0.4048], ["N", 0.6667, 0.8333, 0.4048], ["N", 0.5, 0.0, 0.4048], ["N", 0.6667, 0.3333, 0.4048], ["N", 0.8333, 0.6667, 0.4048], ["N", 0.8333, 0.1667, 0.4048], ["Ga", 0.0, 0.5, 0.3645], ["Ga", 0.1667, 0.8333, 0.3645], ["Ga", 0.0, 0.0, 0.3645], ["Ga", 0.1667, 0.3333, 0.3645], ["Ga", 0.3333, 0.6667, 0.3645], ["Ga", 0.3333, 0.1667, 0.3645], ["Ga", 0.5, 0.5, 0.3645], ["Ga", 0.6667, 0.8333, 0.3645], ["Ga", 0.5, 0.0, 0.3645], ["Ga", 0.6667, 0.3333, 0.3645], ["Ga", 0.8333, 0.6667, 0.3645], ["Ga", 0.8333, 0.1667, 0.3645], ["N", 0.1667, 0.6667, 0.3513], ["N", 0.3333, 1.0, 0.3513], ["N", 0.1667, 0.1667, 0.3513], ["N", 0.3333, 0.5, 0.3513], ["N", 0.5, 0.8333, 0.3513], ["N", 0.5, 0.3333, 0.3513], ["N", 0.6667, 0.6667, 0.3513], ["N", 0.8333, 1.0, 0.3513], ["N", 0.6667, 0.1667, 0.3513], ["N", 0.8333, 0.5, 0.3513], ["N", 0.0, 0.8333, 0.3513], ["N", 1.0, 0.3333, 0.3513], ["H", 0.3333, 1.0, 0.3302], ["H", 0.1667, 0.1667, 0.3302], ["H", 0.3333, 0.5, 0.3302], ["H", 0.5, 0.8333, 0.3302], ["H", 0.6667, 0.6667, 0.3302], ["H", 0.6667, 0.1667, 0.3302], ["H", 0.8333, 0.5, 0.3302], ["H", 0.0, 0.8333, 0.3302], ["H", 1.0, 0.3333, 0.3302], ["Ga", 0.9997, 0.4968, 0.0009], ["Ga", 0.1654, 0.8359, 0.9983], ["Ga", 0.0049, 0.0027, 0.9985], ["Ga", 0.164, 0.3346, 0.0038], ["Ga", 0.3334, 0.6655, 0.0], ["Ga", 0.3331, 0.1706, 0.9998], ["Ga", 0.5014, 0.4989, 0.0002], ["Ga", 0.6661, 0.8325, 0.9999], ["Ga", 0.497, 0.9992, 0.0008], ["Ga", 0.6714, 0.3355, 0.0028], ["Ga", 0.8357, 0.6652, 0.0005], ["Ga", 0.8283, 0.1596, 0.9985], ["N", 0.1684, 0.6687, 0.012], ["N", 0.3313, 0.003, 0.0127], ["N", 0.1676, 0.1677, 0.014], ["N", 0.3358, 0.5007, 0.0139], ["N", 0.5004, 0.8313, 0.0131], ["N", 0.5009, 0.3341, 0.0133], ["N", 0.6672, 0.6673, 0.0125], ["N", 0.834, 0.9962, 0.0121], ["N", 0.6659, 0.1642, 0.0133], ["N", 0.8376, 0.5014, 0.015], ["N", 0.0004, 0.8357, 0.0128], ["N", 0.9924, 0.3273, 0.0138], ["Ga", 0.167, 0.6676, 0.0531], ["Ga", 0.3326, 0.0004, 0.0532], ["Ga", 0.1667, 0.1658, 0.0539], ["Ga", 0.3344, 0.5007, 0.054], ["Ga", 0.5002, 0.8329, 0.0536], ["Ga", 0.4995, 0.3332, 0.0538], ["Ga", 0.6671, 0.6671, 0.0534], ["Ga", 0.834, 0.9996, 0.053], ["Ga", 0.667, 0.1661, 0.0536], ["Ga", 0.8344, 0.5008, 0.0544], ["Ga", 0.0003, 0.8341, 0.053], ["Ga", 0.9977, 0.3322, 0.0539], ["N", 0.0, 0.5, 0.0668], ["N", 0.1667, 0.8333, 0.0668], ["N", 0.0, 0.0, 0.0668], ["N", 0.1667, 0.3333, 0.0668], ["N", 0.3333, 0.6667, 0.0668], ["N", 0.3333, 0.1667, 0.0668], ["N", 0.5, 0.5, 0.0668], ["N", 0.6667, 0.8333, 0.0668], ["N", 0.5, 0.0, 0.0668], ["N", 0.6667, 0.3333, 0.0668], ["N", 0.8333, 0.6667, 0.0668], ["N", 0.8333, 0.1667, 0.0668], ["Ga", 0.0, 0.5, 0.1071], ["Ga", 0.1667, 0.8333, 0.1071], ["Ga", 0.0, 0.0, 0.1071], ["Ga", 0.1667, 0.3333, 0.1071], ["Ga", 0.3333, 0.6667, 0.1071], ["Ga", 0.3333, 0.1667, 0.1071], ["Ga", 0.5, 0.5, 0.1071], ["Ga", 0.6667, 0.8333, 0.1071], ["Ga", 0.5, 0.0, 0.1071], ["Ga", 0.6667, 0.3333, 0.1071], ["Ga", 0.8333, 0.6667, 0.1071], ["Ga", 0.8333, 0.1667, 0.1071], ["N", 0.1667, 0.6667, 0.1203], ["N", 0.3333, 1.0, 0.1203], ["N", 0.1667, 0.1667, 0.1203], ["N", 0.3333, 0.5, 0.1203], ["N", 0.5, 0.8333, 0.1203], ["N", 0.5, 0.3333, 0.1203], ["N", 0.6667, 0.6667, 0.1203], ["N", 0.8333, 1.0, 0.1203], ["N", 0.6667, 0.1667, 0.1203], ["N", 0.8333, 0.5, 0.1203], ["N", 0.0, 0.8333, 0.1203], ["N", 1.0, 0.3333, 0.1203], ["Ga", 0.1667, 0.6667, 0.1607], ["Ga", 0.3333, 1.0, 0.1607], ["Ga", 0.1667, 0.1667, 0.1607], ["Ga", 0.3333, 0.5, 0.1607], ["Ga", 0.5, 0.8333, 0.1607], ["Ga", 0.5, 0.3333, 0.1607], ["Ga", 0.6667, 0.6667, 0.1607], ["Ga", 0.8333, 1.0, 0.1607], ["Ga", 0.6667, 0.1667, 0.1607], ["Ga", 0.8333, 0.5, 0.1607], ["Ga", 0.0, 0.8333, 0.1607], ["Ga", 1.0, 0.3333, 0.1607], ["N", 0.0, 0.5, 0.1739], ["N", 0.1667, 0.8333, 0.1739], ["N", 0.0, 0.0, 0.1739], ["N", 0.1667, 0.3333, 0.1739], ["N", 0.3333, 0.6667, 0.1739], ["N", 0.3333, 0.1667, 0.1739], ["N", 0.5, 0.5, 0.1739], ["N", 0.6667, 0.8333, 0.1739], ["N", 0.5, 0.0, 0.1739], ["N", 0.6667, 0.3333, 0.1739], ["N", 0.8333, 0.6667, 0.1739], ["N", 0.8333, 0.1667, 0.1739], ["Ga", 0.0, 0.5, 0.2143], ["Ga", 0.1667, 0.8333, 0.2143], ["Ga", 0.0, 0.0, 0.2143], ["Ga", 0.1667, 0.3333, 0.2143], ["Ga", 0.3333, 0.6667, 0.2143], ["Ga", 0.3333, 0.1667, 0.2143], ["Ga", 0.5, 0.5, 0.2143], ["Ga", 0.6667, 0.8333, 0.2143], ["Ga", 0.5, 0.0, 0.2143], ["Ga", 0.6667, 0.3333, 0.2143], ["Ga", 0.8333, 0.6667, 0.2143], ["Ga", 0.8333, 0.1667, 0.2143], ["N", 0.1667, 0.6667, 0.2275], ["N", 0.3333, 1.0, 0.2275], ["N", 0.1667, 0.1667, 0.2275], ["N", 0.3333, 0.5, 0.2275], ["N", 0.5, 0.8333, 0.2275], ["N", 0.5, 0.3333, 0.2275], ["N", 0.6667, 0.6667, 0.2275], ["N", 0.8333, 1.0, 0.2275], ["N", 0.6667, 0.1667, 0.2275], ["N", 0.8333, 0.5, 0.2275], ["N", 0.0, 0.8333, 0.2275], ["N", 1.0, 0.3333, 0.2275], ["H", 0.3333, 1.0, 0.2485], ["H", 0.1667, 0.1667, 0.2485], ["H", 0.3333, 0.5, 0.2485], ["H", 0.5, 0.8333, 0.2485], ["H", 0.6667, 0.6667, 0.2485], ["H", 0.6667, 0.1667, 0.2485], ["H", 0.8333, 0.5, 0.2485], ["H", 0.0, 0.8333, 0.2485], ["H", 1.0, 0.3333, 0.2485], ["O", 0.0503, 0.209, 0.8265], ["O", 0.0977, 0.5189, 0.7057], ["O", 0.7668, 0.4295, 0.9185], ["O", 0.9154, 0.5627, 0.6629], ["O", 0.8322, 0.038, 0.6638], ["Ge", 0.773, 0.1484, 0.7414], ["O", 0.7536, 0.4925, 0.8652], ["O", 0.1619, 0.8225, 0.6161], ["O", 0.812, 0.0251, 0.8404], ["Ge", 0.7356, 0.4833, 0.7305], ["O", 0.4337, 0.0247, 0.732], ["O", 0.5926, 0.3704, 0.7991], ["O", 0.9301, 0.3154, 0.6697], ["Ge", 0.9628, 0.0189, 0.8301], ["O", 0.6775, 0.8143, 0.7209], ["O", 0.6355, 0.1364, 0.6625], ["Ge", 0.1696, 0.1958, 0.9485], ["O", 0.469, 0.1423, 0.923], ["O", 0.978, 0.9683, 0.7978], ["O", 0.6103, 0.7771, 0.8833], ["O", 0.5268, 0.4192, 0.9036], ["O", 0.3736, 0.7859, 0.7173], ["O", 0.6883, 0.3638, 0.9656], ["Ge", 0.4589, 0.6251, 0.8781], ["O", 0.8438, 0.6486, 0.9636], ["Ge", 0.2685, 0.1467, 0.6814], ["O", 0.5533, 0.4121, 0.7355], ["Ge", 0.4906, 0.6461, 0.9465], ["O", 0.5192, 0.8313, 0.7669], ["O", 0.6289, 0.4148, 0.6618], ["O", 0.7331, 0.7521, 0.7756], ["O", 0.7857, 0.7574, 0.6688], ["O", 0.0197, 0.4456, 0.852], ["Ge", 0.2044, 0.3113, 0.8048], ["O", 0.3359, 0.6298, 0.9617], ["O", 0.3174, 0.4967, 0.7243], ["O", 0.3342, 0.6963, 0.6163], ["O", 0.3918, 0.088, 0.6775], ["O", 0.2018, 0.694, 0.8219], ["Ge", 0.4565, 0.2385, 0.818], ["O", 0.8282, 0.184, 0.6167], ["O", 0.7944, 0.0297, 0.7627], ["O", 0.4744, 0.9577, 0.9648], ["O", 0.6403, 0.8132, 0.9563], ["O", 0.9962, 0.4852, 0.9626], ["Hf", 0.6787, 0.9814, 0.8741], ["O", 0.3976, 0.5817, 0.9149], ["Ge", 0.1933, 0.5555, 0.8403], ["Ge", 0.405, 0.8772, 0.7496], ["Ge", 0.7706, 0.5102, 0.6397], ["O", 0.4738, 0.8271, 0.6672], ["O", 0.0411, 0.4464, 0.9067], ["Ge", 0.4278, 0.4281, 0.7151], ["O", 0.0982, 0.0231, 0.6768], ["O", 0.336, 0.2211, 0.9614], ["Hf", 0.9274, 0.9399, 0.6529], ["O", 0.9415, 0.6999, 0.8085], ["Ge", 0.1063, 0.8819, 0.8689], ["O", 0.2545, 0.9518, 0.8485], ["Ge", 0.577, 0.4277, 0.869], ["Ge", 0.9051, 0.7955, 0.7839], ["Ge", 0.1358, 0.8193, 0.9277], ["Ge", 0.8055, 0.1697, 0.6514], ["Hf", 0.1232, 0.4187, 0.7421], ["O", 0.9994, 0.9484, 0.8582], ["O", 0.4019, 0.1723, 0.6118], ["Ge", 0.6815, 0.853, 0.7557], ["O", 0.4936, 0.5195, 0.8568], ["Hf", 0.3682, 0.9055, 0.8248], ["O", 0.6772, 0.0589, 0.7131], ["Ge", 0.1621, 0.6774, 0.6289], ["Hf", 0.5008, 0.9945, 0.694], ["Hf", 0.1753, 0.4567, 0.9312], ["Hf", 0.5429, 0.3311, 0.9363], ["Ge", 0.9367, 0.4554, 0.6866], ["O", 0.7966, 0.3923, 0.711], ["O", 0.2952, 0.2256, 0.8117], ["O", 0.6966, 0.3534, 0.6173], ["O", 0.1939, 0.688, 0.6639], ["O", 0.0238, 0.7985, 0.7595], ["O", 0.4811, 0.4907, 0.6174], ["O", 0.1852, 0.2863, 0.9181], ["O", 0.4972, 0.9893, 0.6176], ["O", 0.5112, 0.9187, 0.8499], ["O", 0.8259, 0.0077, 0.907], ["O", 0.4854, 0.264, 0.8536], ["Ge", 0.7196, 0.3427, 0.7833], ["O", 0.0315, 0.041, 0.9608], ["O", 0.8227, 0.6518, 0.6182], ["O", 0.8051, 0.6526, 0.719], ["O", 0.7622, 0.1953, 0.8691], ["O", 0.1651, 0.872, 0.9617], ["O", 0.3025, 0.4946, 0.6622], ["O", 0.1263, 0.9347, 0.9042], ["O", 0.2948, 0.8436, 0.7792], ["O", 0.2617, 0.4742, 0.8202], ["O", 0.1772, 0.3177, 0.6167], ["O", 0.2994, 0.2524, 0.7105], ["Hf", 0.5199, 0.2239, 0.6431], ["O", 0.303, 0.62, 0.8691], ["Ge", 0.4442, 0.9791, 0.9311], ["O", 0.8187, 0.3171, 0.8082], ["Ge", 0.7022, 0.7003, 0.6994], ["O", 0.8103, 0.4975, 0.764], ["O", 0.0937, 0.5361, 0.7676], ["O", 0.4604, 0.0909, 0.8082], ["O", 0.0362, 0.5191, 0.6157], ["O", 0.5157, 0.5128, 0.9606], ["Ge", 0.4975, 0.8416, 0.6304], ["Ge", 0.8667, 0.5193, 0.9478], ["Ge", 0.7338, 0.9911, 0.9361], ["O", 0.9944, 0.6504, 0.922], ["O", 0.5294, 0.5674, 0.6926], ["O", 0.6749, 0.2074, 0.7601], ["O", 0.9798, 0.9787, 0.6157], ["O", 0.793, 0.1153, 0.9615], ["O", 0.9423, 0.2662, 0.7333], ["O", 0.0396, 0.7028, 0.8695], ["Ge", 0.3275, 0.4012, 0.636], ["O", 0.588, 0.9767, 0.9156], ["O", 0.1497, 0.3318, 0.9661], ["Hf", 0.882, 0.2496, 0.8378], ["O", 0.2972, 0.8304, 0.9181], ["Hf", 0.9223, 0.5178, 0.8855], ["Hf", 0.3018, 0.6311, 0.6869], ["Hf", 0.0876, 0.6932, 0.7833], ["O", 0.3512, 0.2739, 0.6554], ["O", 0.6362, 0.8272, 0.618], ["O", 0.1687, 0.3158, 0.7712]]}, "definitions": "The barrier for holes is the channel's valence edge less the insulator's, and that for electrons is the insulator's conduction edge less the channel's. By our own rule, the glass's valence edge passes over one filled level for every 20 anions, which in oxides usually puts it 0.2 to 0.7 eV under the highest, and with nitrogen can put it further. Its conduction edge passes over up to as many empty levels that are spread over fewer than ten atoms.", "run_times": ["r²SCAN and HSE06 on the channel's crystal (4 atoms): 11 s on 16 vCPUs (Intel Xeon).", "melt, quench and vibrations of the glass with PET-MAD, 6 runs (111 atoms): 2,242 to 2,909 s each on 4 vCPUs (AMD EPYC).", "r²SCAN relaxation of the glass in the DFT code, 6 runs (111 atoms): 162 to 898 s each on 16 vCPUs (AMD EPYC).", "levels of the glass in the DFT code, once with HSE06 and twice with dielectric-dependent PBE0, 6 runs (111 atoms): 508 to 974 s each on 16 vCPUs (AMD EPYC).", "melt and quench of the insulator on the channel with PET-MAD, 10 runs (297 atoms): 1,181 to 2,444 s each on 16 vCPUs (AMD EPYC, Intel Xeon).", "r²SCAN relaxation of the stack in the DFT code, 10 runs (387 atoms): 442 to 1,421 s each on 16 vCPUs (AMD EPYC, Intel Xeon)."]}